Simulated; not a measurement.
{"title": "B₂H₆(g) → BH₃* + BH₃(g), at the two atoms of one dimer (bare Ge and bare Ge) on otherwise H-covered Si₀.₇₅Ge₀.₂₅(001)-2×1, strained to the lattice of Si (−1.0%)", "sort": "dissociative adsorption", "process": "epitaxy on Si₀.₇₅Ge₀.₂₅ from the vapour, or its doping, pretreatment or contamination", "equation": "B₂H₆(g) → BH₃* + BH₃(g)", "surface": "H-covered Si₀.₇₅Ge₀.₂₅(001)-2×1, strained to the lattice of Si (−1.0%): rows of dimers, eight to a cell. Each dangling bond bears H, except at the reacting site. The site is the two atoms of one dimer (Ge and Ge), which are bare. What it costs to uncover a site isn't counted. In the equation, * marks a group on the surface.", "molecules": ["diborane"], "series": [{"series": "dissociative adsorption, as the crystal changes (reaction: B₂H₆(g) → BH₃* + BH₃(g); face: (001)-2×1; cover of the other sites: H; strain: that of growth on Si; at the two atoms of one dimer (bare Ge and bare Ge))", "what_changes": "the crystal", "here": "Si₀.₇₅Ge₀.₂₅"}, {"series": "dissociative adsorption, as the site's atoms change (reaction: B₂H₆(g) → BH₃* + BH₃(g); crystal: Si₀.₇₅Ge₀.₂₅; face: (001)-2×1; cover of the other sites: H; site: the two atoms of one dimer; strain: that of growth on Si)", "what_changes": "the site's atoms", "here": "at the two atoms of one dimer (bare Ge and bare Ge)"}, {"series": "dissociative adsorption, as the reaction changes (crystal: Si₀.₇₅Ge₀.₂₅; face: (001)-2×1; cover of the other sites: H; strain: that of growth on Si; at the two atoms of one dimer (bare Ge and bare Ge))", "what_changes": "the reaction", "here": "B₂H₆(g) → BH₃* + BH₃(g)"}], "method": {"slab": "The slab has 7 atomic layers, and was built, before its strain, at the weighted mean of the r²SCAN+rVV10 lattice constants of Si and Ge. Its atoms are in one fixed random arrangement, apart from the site's, and other arrangements would give other values. Its lowest two layers are held, as is the underside's ending of H. The top's reconstruction and cover were chosen, and weren't tested against others. For this record DFT relaxed all but the 64 held atoms of the slab's 158 (Ge₂₉Si₈₃H₄₆), in a periodic cell of 15.37 by 15.37 Å at 90° (2.36 nm²) that is 27.5 Å high.", "dft": "Plane-wave PAW DFT in our DFT code, with a cutoff of 510 eV (around which the plane waves fade out), the single k-point (0.25, 0.25), Gaussian smearing of 0.02 eV and a dipole correction. Each gas is one molecule in a box, at the same cutoff. Structures were converged on r²SCAN+rVV10's own forces, to 0.03 eV/Å unless a doubt says otherwise, by our optimiser, in which a learned potential only chooses the next point. Each energy is then a single point with a search for lower electronic states, magnetic ones included. The values in HSE06-D3(BJ), rev-vdW-DF2 and RPBE are such single points on r²SCAN+rVV10's structures, and not those methods' own minima or saddles. RPBE has no dispersion term, so can put a state that dispersion binds, as it does a large adsorbed molecule, far too high.", "search": "Paths were searched with the potential PET-MAD (PET-MAD-S 1.6, learned from r²SCAN without spin), with D3(BJ) added. From 2 choices of reacting atoms it relaxed 336 poses with the bonds half made, tried to climb from 55 of them to saddles, and drove the bonds from 30 other starts, and found 12 paths, repeats included. 3 of the lowest paths were then tried in DFT. The record gives one that runs downhill from the gas if there is one, and otherwise the lowest, preferring those without side reactions. Each saddle has a negative curvature in DFT, and was followed down on both sides. A lower path, or another reaction altogether, may exist. Any barrier between the gas and the path's start wasn't searched for in DFT.", "clusters": "A value “on a cluster” is the slab's in HSE06-D3(BJ), plus the named method's less HSE06-D3(BJ)'s on H18B2Ge3Si6, which is cut from each structure around the reacting atoms, with H on its 12 cut bonds. A gas is its own cluster. Those runs are our DFT code's, all-electron and scalar-relativistic, with the functionals in x2c-TZVPPall with added diffuse functions, and with no counterpoise correction. Whatever the cluster leaves out, such as most of a molecule's binding by dispersion, stays the hybrid's. As a test of the cut, the change from r²SCAN+rVV10 to HSE06-D3(BJ) in the reaction energy differs by 0.01 eV between cluster and slab, or 1% of that value.", "zero_point_terms": "They are harmonic, from the vibrations of 12 atoms at and around the reacting bonds, with all the others held. Each is for r²SCAN+rVV10's own states, and needn't suit a method whose value is between others.", "warnings": "The optimiser's points go through the program's interface for dynamics, which can warn of a trajectory's energy whenever the search jumps to an unrelated structure. A real change of electronic state at a given structure shows against its single point, and is then listed as a doubt."}, "known_errors": ["This sort of step missed our check against measurements. Against 3 measured activation energies of hydrides' and HCl's sticking on Si(001) and Ge(001), with zero-point terms added and the lowest of our mechanisms for each, r²SCAN+rVV10 was off by 0.33 eV on average (98% of their mean size), and too low in each. On the same structures the error was 0.26 eV (77%) in HSE06-D3(BJ), 0.21 eV (62%) in rev-vdW-DF2, 0.19 eV (57%) in RPBE. An apparent activation energy of sticking is only a rough measure of the saddle's energy from the gas.", "In 94 random steps of this kind, a second search with two to four times the tries found a path more than 0.1 eV lower, or one with no barrier, in 6, where barriers averaged 1.0 eV. Six slower ones hadn't ended, and neither search can find a mechanism that wasn't among its routes.", "On our structures, mostly of non-metals, VASP's single points repeated 133 of r²SCAN+rVV10's barriers to 0.008 eV on average (1% of their mean size), and 159 reaction energies to 0.012 eV (1%). A finer k-mesh moved such values by under 0.01 eV on average (under 1%), and by 0.17 eV at most.", "Energies are electronic ones, extrapolated to no smearing, with no zero-point, thermal or entropy terms and no spin–orbit coupling. They hold for this slab and coverage, and the slab's size wasn't varied for this case."], "reacting_bonds": {"site_and_mechanism": "one BH₃ stays on a surface Ge atom", "bonds_to_form": ["B159–Ge11"], "bonds_to_break": ["B159–B160", "B159–H161", "B160–H162"], "bonds_free_to_break_or_stay": ["B159–H163"]}, "outcome": "One saddle was found on the path. After that the atoms had to be dragged into the product's bonding, and fell out of it when they were let go, so the path's end is no minimum. The path's end lies 0.31 eV above the saddle, so the whole step needs more than its barrier. The path's largest rise is from the path's start to the products apart.", "values": [{"quantity": "barrier, for a part of the step", "definition": "The energy of the saddle less that of the path's start.", "eV": {"r²SCAN+rVV10": 0.4, "HSE06-D3(BJ)": 0.44, "rev-vdW-DF2": 0.49, "RPBE": 0.57, "ωB97M-V on a cluster": 0.61}, "agreement": "The slab's 3 methods with dispersion span 0.09 eV, or 22% of r²SCAN+rVV10's value.", "zero_point_term_to_add_eV": {"r²SCAN+rVV10": -0.08}}, {"quantity": "saddle's energy from the gas, for a part of the step", "definition": "The energy of the saddle less that of the reactants apart. It's negative where the saddle lies below the gas's level.", "eV": {"r²SCAN+rVV10": 0.1, "HSE06-D3(BJ)": 0.07, "rev-vdW-DF2": 0.21, "RPBE": 0.64, "ωB97M-V on a cluster": 0.26}, "agreement": "The slab's 3 methods with dispersion agree on the sign, and span 0.14 eV. RPBE, without dispersion, has the same sign as r²SCAN+rVV10.", "zero_point_term_to_add_eV": {"r²SCAN+rVV10": -0.05}}, {"quantity": "largest rise", "definition": "Each method's own largest rise from one state to a later one, between the reactants and the products, among the states that it calculated. In r²SCAN+rVV10 it's from the path's start to the products apart.", "eV": {"r²SCAN+rVV10": 0.81, "HSE06-D3(BJ)": 0.92, "rev-vdW-DF2": 0.98, "RPBE": 0.93, "ωB97M-V on a cluster": 0.8}, "agreement": "The slab's 3 methods with dispersion span 0.17 eV, or 21% of r²SCAN+rVV10's value.", "zero_point_term_to_add_eV": {"r²SCAN+rVV10": -0.22}}, {"quantity": "adsorption energy", "definition": "The energy of the path's start less that of the reactants apart. It's negative where the gas binds, before it reacts. Only places near the reacting sites were searched.", "eV": {"r²SCAN+rVV10": -0.3, "HSE06-D3(BJ)": -0.37, "rev-vdW-DF2": -0.28, "RPBE": 0.08, "ωB97M-V on a cluster": -0.35}, "agreement": "The slab's 3 methods with dispersion agree on the sign, and span 0.09 eV, or 30% of r²SCAN+rVV10's value. RPBE, without dispersion, has the opposite sign to r²SCAN+rVV10.", "zero_point_term_to_add_eV": {"r²SCAN+rVV10": 0.03}}, {"quantity": "reaction energy", "definition": "The energy of the products apart less that of the reactants apart. It's negative where the step releases energy. The surface after was relaxed from this path's end, and may not be in its lowest form.", "eV": {"r²SCAN+rVV10": 0.52, "HSE06-D3(BJ)": 0.55, "rev-vdW-DF2": 0.7, "RPBE": 0.93, "ωB97M-V on a cluster": 0.45}, "agreement": "The slab's 3 methods with dispersion agree on the sign, and span 0.18 eV, or 35% of r²SCAN+rVV10's value. RPBE, without dispersion, has the same sign as r²SCAN+rVV10.", "zero_point_term_to_add_eV": {"r²SCAN+rVV10": -0.2}}], "notes": ["Where two minima follow each other on the path, the saddle between them wasn't located. They can differ in conformation or in bonding.", "A separate search over sites and conformers found no product of this equation alone that lies more than 0.05 eV below this path's.", "No rate is given, since the barrier or the vibrations that were calculated don't support one.", "HSE06-D3(BJ)'s values, and those on a cluster that build on them, are less sure, since the program warned of the path's start (dispersion reference change)."], "states": {"about": "All of these are r²SCAN+rVV10's, unless a key names another method. An atom's number is its place in the cell, and a bonded neighbour is any atom within about 1.3 times the sum of the covalent radii, which at a saddle can be a mere contact. Energies count from the surface before the step, with any arriving gas far away. An imaginary wavenumber is from DFT's curvature along a direction that the optimiser's model gave, so its size is a lower limit. Stiff vibrations are the harmonic ones above 1300 cm⁻¹, of the atoms around the reacting bonds alone. Bader's charges are left out where their basins were doubtful, and on a slab with covalent bonds between like atoms, where their signs can mislead. Löwdin's are on another scale, and are too positive by the electrons that their orbitals miss, as their mean shows. A slab's gap and edges are those of the whole thin slab at its k-points, surface states and underside included, so they aren't the material's own. Those points omit Γ, so they can overstate even the slab's gap, and serve only to compare states. Where a molecule has no bound empty level, its LUMO is a state of its box. The dipole is the whole cell's, and is positive where its positive end is on top.", "in_order": [{"state": "the surface before the step", "is": "a minimum", "bonded_neighbours_Å": {"Ge11": "Si27 2.45, Ge12 2.47, Ge23 2.50"}, "loewdin_charges_e": {"Ge11": -0.12, "mean of all atoms": 0.04}, "gap_eV": {"r²SCAN+rVV10": 1.14, "HSE06-D3(BJ)": 1.57}, "band_edges_from_the_vacuum_eV": {"r²SCAN+rVV10": {"highest_filled": -5.19, "lowest_empty": -4.04}, "HSE06-D3(BJ)": {"highest_filled": -5.39, "lowest_empty": -3.82}}, "dipole_e_Å": 0.18}, {"state": "the arriving gas", "is": "a molecule of B₂H₆", "lengths_Å": {"B159–B160": 1.75, "B159–H161": 1.31, "B160–H162": 1.31, "B159–H163": 1.19}, "stiff_vibrations_per_cm": [1711, 1884, 2027, 2189, 2600, 2614, 2691, 2706], "bonded_neighbours_Å": {"B159": "H163 1.19, H164 1.19, H162 1.31, H161 1.31, B160 1.75", "B160": "H166 1.19, H165 1.19, H161 1.31, H162 1.31, B159 1.75", "H161": "B160 1.31, B159 1.31", "H162": "B159 1.31, B160 1.31"}, "loewdin_charges_e": {"B159": -0.15, "B160": -0.15, "H161": 0.21, "H162": 0.21, "mean of all atoms": 0.05}, "homo_lumo_gap_eV": {"r²SCAN+rVV10": 6.54, "HSE06-D3(BJ)": 7.48}}, {"state": "the path's start", "is": "a minimum", "energy_eV": -0.3, "lengths_Å": {"B159–Ge11": 3.72, "B159–B160": 1.74, "B159–H161": 1.31, "B160–H162": 1.33, "B159–H163": 1.22}, "stiff_vibrations_per_cm": [1664, 1838, 2040, 2166, 2374, 2616, 2686, 2719], "bonded_neighbours_Å": {"Ge11": "Si27 2.45, Ge23 2.50, Ge12 2.51", "B159": "H164 1.18, H163 1.22, H162 1.30, H161 1.31, B160 1.74", "B160": "H165 1.19, H166 1.19, H161 1.32, H162 1.33, B159 1.74", "H161": "B159 1.31, B160 1.32", "H162": "B159 1.30, B160 1.33"}, "loewdin_charges_e": {"Ge11": -0.16, "B159": -0.15, "B160": -0.14, "H161": 0.23, "H162": 0.22, "mean of all atoms": 0.04}, "gap_eV": {"r²SCAN+rVV10": 1.46, "HSE06-D3(BJ)": 1.9}, "dipole_e_Å": 0.39}, {"state": "the saddle", "is": "a saddle", "energy_eV": 0.1, "lengths_Å": {"B159–Ge11": 2.53, "B159–B160": 1.88, "B159–H161": 1.76, "B160–H162": 1.34, "B159–H163": 1.28}, "angles_deg": {"B160–B159–Ge11": 124, "H161–B159–Ge11": 163, "H163–B159–Ge11": 108}, "imaginary_wavenumber_per_cm": 338, "stiff_vibrations_per_cm": [1359, 1742, 1940, 2084, 2424, 2571, 2642, 2678], "bonded_neighbours_Å": {"Ge11": "Si27 2.42, Ge23 2.47, Ge12 2.50, B159 2.53", "B159": "H164 1.18, H163 1.28, H162 1.28, B160 1.88, Ge12 2.41, Ge11 2.53", "B160": "H165 1.19, H166 1.19, H161 1.22, H162 1.34, B159 1.88", "H161": "B160 1.22", "H162": "B159 1.28, B160 1.34"}, "loewdin_charges_e": {"Ge11": -0.06, "B159": -0.17, "B160": -0.36, "H161": 0.15, "H162": 0.21, "mean of all atoms": 0.04}, "gap_eV": {"r²SCAN+rVV10": 1.89, "HSE06-D3(BJ)": 2.31}, "dipole_e_Å": -0.08, "other_bonds_since_the_reactants": "Ge12–B159 and Ge12–H163 formed"}, {"state": "intermediate 1", "is": "a minimum", "energy_eV": -0.08, "lengths_Å": {"B159–Ge11": 2.13, "B159–B160": 2.15, "B159–H161": 2.46, "B160–H162": 1.39, "B159–H163": 1.37}, "other_bonds_since_the_reactants": "Ge12–B159 and Ge12–H163 formed"}, {"state": "the path's end", "is": "no minimum, but the point to which the atoms were dragged", "energy_eV": 0.42, "lengths_Å": {"B159–Ge11": 2.13, "B159–B160": 3.7, "B159–H161": 3.77, "B160–H162": 2.85, "B159–H163": 1.39}, "other_bonds_since_the_reactants": "Ge12–B159 and Ge12–H163 formed"}, {"state": "the surface after the step", "is": "a minimum", "lengths_Å": {"B159–Ge11": 2.12, "B159–H163": 1.4}, "stiff_vibrations_per_cm": [1346, 1581, 2534, 2639], "bonded_neighbours_Å": {"Ge11": "B159 2.12, Si27 2.38, Ge23 2.43, Ge12 2.51", "B159": "H162 1.20, H164 1.20, H163 1.40, Ge11 2.12, Ge12 2.32", "H162": "B159 1.20"}, "loewdin_charges_e": {"Ge11": 0.08, "B159": -0.44, "H162": 0.08, "mean of all atoms": 0.04}, "gap_eV": {"r²SCAN+rVV10": 1.96, "HSE06-D3(BJ)": 2.39}, "band_edges_from_the_vacuum_eV": {"r²SCAN+rVV10": {"highest_filled": -5.31, "lowest_empty": -3.35}, "HSE06-D3(BJ)": {"highest_filled": -5.53, "lowest_empty": -3.14}}, "dipole_e_Å": 0.1, "other_bonds_since_the_reactants": "Ge12–B159 and Ge12–H163 formed"}, {"state": "the leaving gas", "is": "a molecule of BH₃", "stiff_vibrations_per_cm": [2558, 2691, 2692], "bonded_neighbours_Å": {"B160": "H166 1.19, H161 1.19, H165 1.19", "H161": "B160 1.19"}, "loewdin_charges_e": {"B160": 0.02, "H161": 0.06, "mean of all atoms": 0.05}, "homo_lumo_gap_eV": {"r²SCAN+rVV10": 6.27, "HSE06-D3(BJ)": 7.17}}]}, "structures": {"about": "Positions in Å of the reacting groups and the atoms that hold them, with the vacuum along +z. The slab is periodic in its plane, so two bonded atoms may be printed a cell apart. The minima and saddles are r²SCAN+rVV10's.", "the path's start": "Ge11 8.15 7.76 15.62; Ge12 10.55 7.70 14.87; Ge23 7.80 5.87 14.01; Si27 7.85 9.55 13.97; B159 11.23 7.46 17.69; B160 11.28 8.67 18.94; H161 12.14 7.73 18.59; H162 10.34 8.34 18.06; H163 11.71 7.79 16.62; H164 10.82 6.36 17.84; H165 11.72 9.73 18.67; H166 10.86 8.40 20.02", "the saddle": "Ge11 8.17 7.74 15.47; Ge12 10.60 7.70 14.86; Ge23 7.80 5.80 13.98; Si27 7.86 9.60 13.96; B159 10.01 7.54 17.19; B160 10.28 8.77 18.59; H161 11.01 7.79 18.63; H162 9.44 8.63 17.56; H163 11.13 7.65 16.58; H164 9.70 6.44 17.47; H165 10.85 9.78 18.29; H166 9.48 8.76 19.48", "the surface after the step": "Ge11 8.23 7.74 15.34; Ge12 10.70 7.70 14.91; Ge23 7.81 5.77 13.98; Si27 7.85 9.64 13.94; B159 9.60 7.73 16.95; H162 9.60 8.78 17.53; H163 10.95 7.72 16.58; H164 9.57 6.68 17.53"}, "run_times": ["relaxations with the learned potential PET-MAD and D3(BJ) (158 atoms): 34 s on 8 vCPUs (AMD EPYC).", "r²SCAN+rVV10 relaxation in our DFT code, with the learned potential PET-MAD choosing the steps, 21 runs (158 to 166 atoms): 49 to 203 s each on 16 vCPUs (AMD EPYC, Intel Xeon).", "r²SCAN+rVV10 single point in our DFT code, with a search for lower electronic states, 25 runs (158 to 166 atoms): 118 to 269 s each on 16 vCPUs (AMD EPYC, Intel Xeon).", "search for the step's paths with the learned potential PET-MAD and D3(BJ), 2 runs (166 atoms): 4,674 to 11,468 s each on 16 vCPUs (AMD EPYC).", "r²SCAN+rVV10 relaxation of a molecule in our DFT code, with the learned potential PET-MAD choosing the steps, 3 runs (4 to 8 atoms): 18 to 30 s each on 8 vCPUs (AMD EPYC, Intel Xeon).", "r²SCAN+rVV10 single point of a molecule in our DFT code, with a search for lower electronic states, 3 runs (4 to 8 atoms): 19 to 29 s each on 8 vCPUs (AMD EPYC).", "r²SCAN+rVV10 search for saddles and their ends in our DFT code, with the learned potential PET-MAD choosing the steps, 2 runs (166 atoms): 3,832 to 13,648 s each on 16 vCPUs (AMD EPYC).", "search for the lowest product with the learned potential PET-MAD and D3(BJ) (166 atoms): 358 s on 16 vCPUs (AMD EPYC).", "rev-vdW-DF2 single point of a molecule in our DFT code, with a search for lower electronic states, 3 runs (4 to 8 atoms): 9 to 24 s each on 8 vCPUs (AMD EPYC).", "RPBE single point of a molecule in our DFT code, with a search for lower electronic states, 3 runs (4 to 8 atoms): 6 to 15 s each on 8 vCPUs (AMD EPYC).", "HSE06-D3(BJ) single point of a molecule in our DFT code, with a search for lower electronic states, 3 runs (4 to 8 atoms): 13 to 26 s each on 8 vCPUs (AMD EPYC, Intel Xeon).", "rev-vdW-DF2 single point in our DFT code, with a search for lower electronic states, 4 runs (158 to 166 atoms): 119 to 150 s each on 16 vCPUs (AMD EPYC).", "RPBE single point in our DFT code, with a search for lower electronic states, 4 runs (158 to 166 atoms): 86 to 124 s each on 16 vCPUs (AMD EPYC).", "HSE06-D3(BJ) single point in our DFT code, with a search for lower electronic states, 4 runs (158 to 166 atoms): 24 to 28 s each on one H200.", "r²SCAN+rVV10 force constants by finite differences in our DFT code, 7 runs (158 to 166 atoms): 304 to 1,989 s each on 16 vCPUs (AMD EPYC, Intel Xeon).", "r²SCAN+rVV10 force constants by finite differences in our DFT code, 3 runs (4 to 8 atoms): 76 to 99 s each on 8 vCPUs (AMD EPYC).", "ωB97M-V single point in our DFT code, with a search for lower electronic states (166 atoms): 77 s on one H200.", "rev-vdW-DF2 single points on 3 structures in our DFT code, with a search for lower electronic states (166 atoms): 344 s on 16 vCPUs (AMD EPYC).", "RPBE single points on 3 structures in our DFT code, with a search for lower electronic states (166 atoms): 355 s on 16 vCPUs (Intel Xeon).", "HSE06-D3(BJ) single points on 3 structures in our DFT code, with a search for lower electronic states (166 atoms): 78 s on one H200.", "single points of a molecule or a capped cluster in HSE06-D3(BJ), ωB97M-V, r²SCAN+rVV10, in a triple-zeta basis, in our DFT code, 6 runs (4 to 29 atoms): 3 to 48 s each on 8 vCPUs (AMD EPYC)."]}